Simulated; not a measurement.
{"formula": "(H5O2)(BF4)", "space_group": "P2_1/c", "property": "orbital make-up of the electronic states", "method": {"name": "r²SCAN+rVV10, with Löwdin's projections of the states", "program": "our DFT code", "known_error": "In our tests on 61 crystals, our DFT code and VASP agreed within 0.05 eV on a centre and 1 point on a share nine times in ten, but another choice of orbitals often changes a share by 10 to 60% of itself, and typically moves a centre by 0.1 eV, or by 0.3 for an early metal's d and 0.7 for a metal's p."}, "notes": ["Our DFT code projects the states on free atoms' orbitals, made orthogonal by Löwdin's method, and our own script averages over energy, so counts and shares are approximate.", "A shell's centre is the mean energy of the middle 80% of its filled states, over all its element's atoms, and its marks are the means around their 10% and 90% points. Its count includes its share of the bonds, so a formally empty shell has one too.", "What a shell has below the lowest energy that is counted, as in the 2s bands of N, O and F, is left out, so its count can be short.", "Energies are from the valence-band top, and states are counted down to −12 eV. A shell may have gaps between its marks, so its centre is a mean and needn't be a level. Weight in a distant band can pull a mark far out, and the centre too.", "The shares of the highest filled and the lowest empty state are means over any states that are degenerate with them. Those within 0.3 eV can differ, since a flatter band nearby can outweigh that state.", "The remaining notes are on the crystal's structure and ground state.", "In a crystal of molecules, the gap in r²SCAN+rVV10 was typically 35 to 45% narrower than by G₀W₀ in our tests."], "caution": "Some of these results are doubtful; see the notes after them.", "structure": {"cell": {"a": 6.48, "b": 9.4, "c": 6.905, "beta": 95.41}, "sites": [["H", "4e", 0.0918, 0.2492, 0.4534], ["H", "4e", 0.1905, 0.0825, 0.0778], ["H", "4e", 0.2094, 0.5394, 0.7663], ["H", "4e", 0.2837, 0.5893, 0.5664], ["H", "4e", 0.3347, 0.241, -0.0075], ["B", "4e", 0.2999, 0.6127, 0.151], ["O", "4e", 0.1776, 0.5343, 0.6241], ["O", "4e", 0.2047, 0.2138, 0.0425], ["F", "4e", 0.1114, 0.6674, 0.2028], ["F", "4e", 0.2616, 0.5157, 0.9972], ["F", "4e", 0.4055, 0.5457, 0.3094], ["F", "4e", 0.4193, 0.7271, 0.0882]], "relaxed_in": "r²SCAN+rVV10", "starting_structure": "a measured one from the Crystallography Open Database"}, "values": {"filled_shells": {"H 1s": {"electrons_per_atom": 0.4, "centre_eV": -6.31, "lower_mark_eV": -6.9, "upper_mark_eV": -3.9}, "B 2p": {"electrons_per_atom": 0.8, "centre_eV": -4.62, "lower_mark_eV": -5.4, "upper_mark_eV": -3.7}, "O 2p": {"electrons_per_atom": 5.0, "centre_eV": -3.34, "lower_mark_eV": -6.7, "upper_mark_eV": -0.2}, "F 2p": {"electrons_per_atom": 5.5, "centre_eV": -2.45, "lower_mark_eV": -5.4, "upper_mark_eV": -0.8}}, "shares_within_0.3_eV_of_the_valence_band_top_percent": {"O 2p": 91, "F 2p": 8, "the rest": 1}, "shares_within_0.3_eV_of_the_conduction_band_bottom_percent": {"H 1s": 53, "O 2p": 2, "B 2p": 1, "F 2p": 1, "the rest": 44}, "shares_of_the_highest_filled_state_percent": {"O 2p": 92, "F 2p": 7, "the rest": 1}, "shares_of_the_lowest_empty_state_percent": {"H 1s": 54, "O 2p": 2, "the rest": 44}}, "ground_state": {"method": "r²SCAN+rVV10", "program": "our DFT code", "energy_above_hull_meV_per_atom": 0, "magnetic_order": "none"}, "notes_on_the_results": {"notes": ["The rest of the states lies in shells that aren't named, such as most elements' outer s, or in no orbital, as between the atoms. At the conduction-band bottom it is so large that the named shells are a poor description.", "The remaining notes are on the crystal's structure and ground state.", "Its volume ends 7% smaller than in the measured structure from which it began. The calculation leaves out thermal and zero-point expansion."]}, "run_times": {"this_property": ["Our DFT code, r²SCAN+rVV10 single point with density of states (48 atoms, 48 k-points, 432-point k-mesh for the density of states): 51 s on 16 vCPUs (AMD EPYC)."]}}